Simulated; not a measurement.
{"formula": "PaNiRh2", "space_group": "P4/mmm", "property": "plasma frequency and Fermi velocity", "method": {"name": "r²SCAN", "program": "The DFT code and BoltzTraP2 26.3.1", "known_error": "In our tests on 28 metals, its plasma frequencies missed the measured ones by 13% in the median and were mostly too high, most of all in the magnets Fe and FeSn, at 1.7 and 2.6 times the measured."}, "notes": ["BoltzTraP2 interpolated the bands from 294 irreducible k-points. The sums over the Fermi surface are at 300 K, without spin–orbit coupling. The plasma frequency is Drude's, unscreened. All electrons are taken to have one mean free path λ, which isn't calculated. Correlations that make electrons heavier are left out.", "In reality an actinide's 5f bands are much changed by spin–orbit coupling and by correlation, which are left out, so these figures are only a rough guide wherever those bands reach the Fermi level.", "These are the figures of the magnetic order that is given, and can change much with that order.", "The remaining notes are on the crystal's structure and ground state.", "Few compounds of Pa have been made, so a missing competing phase is likelier than usual.", "DFT can miss strong correlation in the 5f bands of protactinium, so the real states at the Fermi level may be quite different."], "caution": "The crystal's structure or ground state is in some doubt; see the notes after the results.", "structure": {"cell": {"a": 4.013, "c": 3.879}, "sites": [["Pa", "1a", 0, 0, 0], ["Ni", "1c", 0.5, 0.5, 0], ["Rh", "2e", 0, 0.5, 0.5]], "relaxed_in": "r²SCAN", "starting_structure": "a calculated one from the Open Quantum Materials Database"}, "values": {"plasma_frequency_eV": 4.56, "rms_fermi_velocity_1e5_m_per_s": 4.07, "resistivity_times_mean_free_path_1e-16_ohm_m2": 12.1, "lowest_plasma_frequency_eV": 4.26, "highest_plasma_frequency_eV": 4.7, "resistivity_times_mean_free_path_along_best_axis_1e-16_ohm_m2": 11.1, "resistivity_times_mean_free_path_along_worst_axis_1e-16_ohm_m2": 14.8, "spin_polarisation_of_current_percent": -1}, "ground_state": {"method": "r²SCAN", "program": "dft", "energy_above_hull_meV_per_atom": 0, "magnetic_order": "ferromagnetic"}, "notes_on_the_results": {"notes": ["The plasma frequency is 4.70 eV in the ab plane and 4.26 along c, with a root mean square of 4.56.", "The resistivity times λ is 11.1 × 10⁻¹⁶ Ω m² in the ab plane and 14.8 along c, with a harmonic mean of 12.1.", "The mean plasma frequency is 3.21 eV for the majority spin and 3.23 eV for the minority spin, which add in squares. In these sums the two spins have 0.13 and 0.62 states per eV and atom, with root-mean-square velocities of 6.98 and 3.17 × 10⁵ m/s. With one relaxation time, the current's spin polarisation is 1%, in favour of the minority spin.", "The remaining notes are on the crystal's structure and ground state.", "DFT often gives a metal weak moments that the real one lacks, so this one's may not be real."]}, "run_times": {"this_property": ["r²SCAN single point with band energies, 3 runs (4 atoms, 3,380 k-points, spin-polarised): from 12 s (bands at 120 k-points) to 18 s (bands at 320 k-points) on 16 vCPUs (Intel Xeon), summing to 47 s.", "BoltzTraP2, band interpolation and Boltzmann transport, 2 runs (4 atoms, 10 bands): 17 s (120 irreducible k-points) and 20 s (294 irreducible k-points) on 4 vCPUs (AMD EPYC).", "Together these used 15 vCPU-minutes."]}}